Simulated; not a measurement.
{"formula": "CoTi2O2(PO4)2", "space_group": "P2_1/c", "property": "effective masses", "method": {"name": "r²SCAN+U without spin–orbit coupling or phonons, as the bare bands' conductivity masses, averaged over each edge's carriers at 300 K", "program": "The DFT code and BoltzTraP2 26.3.1"}, "notes": ["A carrier's mass is the harmonic mean over directions.", "The distance to the next band is the least at one k-point, among the states within 0.1 eV of the edge.", "A density-of-states mass is that of one band with both spins which would hold as many carriers.", "The moments are held in their order, which a real crystal may have lost at 300 K. Another order, even of nearly the same energy, can halve or double a heavy mass.", "Values are capped at 50 mₑ. A heavier mass is only rough, and the interpolation's noise can make it far too light.", "These masses can depend strongly on the U, and with the same U two codes differed by a quarter in one of our tests. Real carriers in such a crystal may hop as small polarons, which are left out.", "The remaining notes are on the crystal's structure and ground state.", "In our tests on oxides, the gap in r²SCAN with a U missed measured ones by 0.5 eV on average, and was about as often too wide as too narrow.", "r²SCAN+U can choose the wrong magnetic order, or give one to a crystal that really has none."], "caution": "Some of these results are doubtful; see the notes after them.", "values": {"electron_mass_mₑ": 7.3, "electron_masses_by_direction_mₑ": {"along b": 4.5, "at 29° from the normal to the bc plane": 7.0, "at 29° from c": 21}, "electron_density_of_states_mass_mₑ": 5.4, "effective_density_of_conduction_states_at_300_K_per_cm3": 3.2e+20, "conduction_bottom_at": "Γ", "distance_to_the_next_conduction_band_of_its_spin_eV": 0.0, "distance_to_the_conduction_bottom_of_the_other_spin_eV": 0.02, "hole_mass_mₑ": 14, "hole_masses_by_direction_mₑ": {"along b": 7.3, "along c": 14, "normal to the bc plane": "over 50"}, "hole_density_of_states_mass_mₑ": 8.0, "effective_density_of_valence_states_at_300_K_per_cm3": 5.7e+20, "valence_top_at": "Γ", "distance_to_the_next_valence_band_of_its_spin_eV": 0.0, "distance_to_the_valence_top_of_the_other_spin_eV": 0.18}, "structure": {"cell": {"a": 7.364, "b": 7.393, "c": 7.298, "beta": 119.11}, "sites": [["Co", "2a", 0, 0, 0], ["Ti", "4e", 0.267, 0.2231, 0.791], ["P", "4e", 0.2463, 0.6239, 0.9963], ["O", "4e", 0.0574, 0.7495, 0.4081], ["O", "4e", 0.2235, 0.0027, 0.3182], ["O", "4e", 0.2327, 0.1629, 1.0039], ["O", "4e", 0.2576, 0.5111, 0.1775], ["O", "4e", 0.4411, 0.7401, 0.0746]], "relaxed_in": "r²SCAN+U (U = 2.3 eV on Co and 1.4 eV on Ti)", "starting_structure": "a calculated one from the Materials Project"}, "ground_state": {"method": "r²SCAN+U", "program": "dft", "energy_above_hull_meV_per_atom": 0, "magnetic_order": "ferromagnetic", "kind_of_order_is_decided_in_this_method": false}, "notes_on_the_results": {"notes": ["Holes, whose edge lies at Γ: 7.30 mₑ along b, 13.8 along c and 200 normal to the bc plane, with a harmonic mean of 14.0. Their density-of-states mass, that of one band with both spins which would hold as many carriers as all their valleys do, is 7.99 mₑ. At the edge's own wavevector, the next band of its spin lies 0.08 eV lower. Among the states within 0.1 eV of the edge, that vertical distance falls to zero. The other spin's edge lies about 0.18 eV lower.", "The remaining notes are on the crystal's structure and ground state.", "The magnetic order is undecided, since the lowest states are too close to rank with confidence."], "on_the_method": {"known_error": "We have no test on magnets or on bands as narrow as its electrons' and holes', whose masses depend strongly on the functional and the U, and whose real carriers often hop as small polarons."}}, "run_times": {"this_property": ["r²SCAN+U single point with band energies, 5 runs (30 atoms, 5×5×5 k-mesh, spin-polarised): from 41 s (bands at 52 k-points) to 88 s (bands at 320 k-points) on 16 vCPUs (AMD EPYC), summing to 5.6 min.", "BoltzTraP2, band interpolation and Boltzmann transport (30 atoms, 23 bands, 538 irreducible k-points): 9 s on 4 vCPUs (AMD EPYC).", "Together these used 90 vCPU-minutes."]}}